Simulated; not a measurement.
{"formula": "Ba3Au2Sn4", "space_group": "C2/m", "property": "plasma frequency and Fermi velocity", "method": {"name": "r²SCAN", "program": "The DFT code and BoltzTraP2 26.3.1", "known_error": "In our tests on 28 metals, its plasma frequencies missed the measured ones by 13% in the median and were mostly too high, most of all in the magnets Fe and FeSn, at 1.7 and 2.6 times the measured."}, "notes": ["BoltzTraP2 interpolated the bands from 514 irreducible k-points. The sums over the Fermi surface are at 300 K, without spin–orbit coupling. The plasma frequency is Drude's, unscreened. All electrons are taken to have one mean free path λ, which isn't calculated. Correlations that make electrons heavier are left out."], "caution": "The crystal's structure or ground state is in some doubt; see the notes after the results.", "values": {"plasma_frequency_eV": 2.18, "rms_fermi_velocity_1e5_m_per_s": 3.39, "resistivity_times_mean_free_path_1e-16_ohm_m2": 38.6, "lowest_plasma_frequency_eV": 1.25, "highest_plasma_frequency_eV": 2.85, "resistivity_times_mean_free_path_along_best_axis_1e-16_ohm_m2": 24.0, "resistivity_times_mean_free_path_along_worst_axis_1e-16_ohm_m2": 98.9}, "structure": {"cell": {"a": 13.093, "b": 4.778, "c": 9.697, "beta": 98.08}, "sites": [["Ba", "2a", 0, 0, 0], ["Ba", "4i", 0.3343, 0, 0.3383], ["Au", "4i", 0.3949, 0, 0.7194], ["Sn", "4i", 0.0562, 0, 0.3833], ["Sn", "4i", 0.2762, 0, 0.928]], "relaxed_in": "r²SCAN", "starting_structure": "a calculated one from the Alexandria database"}, "ground_state": {"method": "r²SCAN", "program": "dft", "energy_above_hull_meV_per_atom": 4, "magnetic_order": "none"}, "notes_on_the_results": {"notes": ["The plasma frequency is 2.85 eV along b, 2.13 along [10−1] and 1.25 at 18° from [101], with a root mean square of 2.18. On their own k-mesh, these sums have 0.53 states per eV and atom at the Fermi level.", "The resistivity times λ is 24.0 × 10⁻¹⁶ Ω m² along b, 38.3 at 6° from [10−1] and 98.9 at 23° from [101], with a harmonic mean of 38.6.", "The remaining notes are on the crystal's structure and ground state.", "The crystal's relaxation moved far from the starting structure."]}, "run_times": {"this_property": ["r²SCAN single point with band energies, 5 runs (9 atoms, 162 k-points): from 11 s (bands at 69 k-points) to 26 s (bands at 514 k-points) on 16 vCPUs (AMD EPYC), summing to 98 s.", "BoltzTraP2, band interpolation and Boltzmann transport, 3 runs (9 atoms, 5 bands): from 2 s (69 irreducible k-points) to 4 s (514 irreducible k-points) on 4 vCPUs (AMD EPYC), summing to 9 s.", "Together these used 27 vCPU-minutes."]}}